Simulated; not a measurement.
{"formula": "YScPt4Al2", "space_group": "P-6m2", "property": "relaxed structure and formation energy", "method": {"name": "r²SCAN", "program": "our DFT code", "known_error": "On alloys and other crystals with few anions or none in our tests, it missed measured formation enthalpies by 0.05 eV per atom and volumes by 1.5% on average. Its competing phases and elements may have used any of our builds. Put on one zero, their energies agreed within 0.13 meV per atom in nine of ten, but about one magnetic run in fifty ended in another state."}, "notes": ["A learned potential took the relaxation's first steps, and DFT finished it. No distortion of lower symmetry was looked for, except any that an order of spins or orbitals brings, so the crystal may be unstable against one.", "The values with spin–orbit coupling rest on a further run, with no atom moved. All the others leave it out. In our tests on six compounds, our DFT code and VASP differed by 0.01 eV per atom on average in the coupling's effect on the formation energy.", "The hull is built from a list of measured and predicted phases of these elements, in the same method. Most of those were relaxed by a learned potential and then loosely by DFT, which in a few left the potential's cell as it was.", "In our tests the cohesive energies of 22 transition metals missed by 0.4 eV per atom on average, and a compound carries its elements' errors in proportion.", "The states at the Fermi level are averaged over about 0.1 eV.", "A label such as Pt1 counts that element's sites, in the structure's order.", "Our list of phases has no other structure of this formula, so none was compared."], "structure": {"cell": {"a": 4.272, "c": 9.017}, "sites": [["Y", "1a", 0, 0, 0], ["Sc", "1d", "1/3", "2/3", 0.5], ["Pt", "2g", 0, 0, 0.3449], ["Pt", "2h", "1/3", "2/3", 0.1749], ["Al", "2i", "2/3", "1/3", 0.2583]], "relaxed_in": "r²SCAN", "before_relaxation": {"source": "a calculated one from the Open Quantum Materials Database", "space_group": "P-6m2", "cell": {"a": 4.301, "c": 9.083}, "sites": [["Y", "1a", 0, 0, 0], ["Sc", "1d", "1/3", "2/3", 0.5], ["Pt", "2g", 0, 0, 0.3454], ["Pt", "2h", "1/3", "2/3", 0.174], ["Al", "2i", "2/3", "1/3", 0.2571]]}}, "values": {"formation_energy_eV_per_atom": -1.25, "energy_above_hull_meV_per_atom": 23, "cohesive_energy_eV_per_atom": 6.01, "band_gap_eV": 0.0, "states_at_fermi_level_per_eV_per_atom": 0.49, "unenhanced_sommerfeld_coefficient_mJ_per_K2_per_mol_of_atoms": 1.15, "density_g_per_cm3": 11.28, "volume_Å3_per_atom": 17.81, "magnetic_order": "none", "formation_energy_with_spin_orbit_eV_per_atom": -1.227, "band_gap_with_spin_orbit_eV": 0.0, "states_at_fermi_level_with_spin_orbit_per_eV_per_atom": 0.49, "dimensions_of_bonding": 3, "is_polar": false, "nearest_neighbours_Å": {"Pt–Al": 2.58, "Sc–Pt": 2.84, "Y–Pt": 2.93}, "neighbours": {"Y": "8 Pt (6 at 2.93 and 2 at 3.11 Å) and 6 Al at 3.39 Å", "Sc": "8 Pt (6 at 2.84 and 2 at 2.93 Å) and 6 Al at 3.29 Å", "Pt1": "3 Al at 2.59 Å, 4 Pt (1 at 2.80 and 3 at 2.90 Å), 3 Sc at 2.84 Å and 1 Y at 3.11 Å", "Pt2": "3 Al at 2.58 Å, 4 Pt (3 at 2.90 and 1 at 3.15 Å), 3 Y at 2.93 Å and 1 Sc at 2.93 Å", "Al": "6 Pt (3 at 2.58 and 3 at 2.59 Å), 3 Sc at 3.29 Å and 3 Y at 3.39 Å"}, "lowest_mixture_of_other_formulas": [{"formula": "ScPt3Al2", "space_group": "P6_3/mmc", "share_of_atoms": 0.375, "formation_energy_eV_per_atom": -1.243, "structure_is_by_analogy": true}, {"formula": "YPt3Al2", "space_group": "P6_3/mmc", "share_of_atoms": 0.375, "formation_energy_eV_per_atom": -1.257, "structure_is_from": "OQMD"}, {"formula": "YScPt2", "space_group": "Cmcm", "share_of_atoms": 0.25, "formation_energy_eV_per_atom": -1.342, "structure_is_from": "our own calculations"}], "energy_above_that_mixture_meV_per_atom": 23}, "notes_on_the_results": {"notes": ["The formation energy is relative to hcp Y (ferromagnetic in r²SCAN, unlike the real metal; the moments lower that metal by about 40 meV per Y atom), hcp Sc (ferromagnetic in r²SCAN, unlike the real metal; the moments lower that metal by about 40 meV per Sc atom), fcc Pt and fcc Al.", "No lower state came from starting with parallel spins."]}, "run_times": {"relaxation_and_ground_state": ["The learned potential PET-MAD, first guess at the structure, which DFT may not use (8 atoms): 10 s on 4 vCPUs (AMD EPYC).", "Our DFT code, r²SCAN single point, 5 runs (8 atoms): from 8 s (81 k-points, spin-polarised) to 22 s (864 k-points) on 4 vCPUs (AMD EPYC), summing to 60 s.", "Our DFT code, r²SCAN relaxation (8 atoms, 405 k-points, 5 steps): 24 s on 4 vCPUs (AMD EPYC).", "Our DFT code, r²SCAN relaxation (8 atoms, 864 k-points, 4 steps): 12 s on 16 vCPUs (AMD EPYC).", "Our DFT code, r²SCAN single point with band energies (8 atoms, 405 k-points, bands at 147 k-points): 16 s on 4 vCPUs (AMD EPYC).", "Our DFT code, r²SCAN single point with density of states (8 atoms, 196 k-points, 1,568-point k-mesh for the density of states): 14 s on 4 vCPUs (AMD EPYC).", "Our DFT code, r²SCAN+SOC single point with density of states (8 atoms, 196 k-points, 1,568-point k-mesh for the density of states): 22 s on 16 vCPUs (AMD EPYC).", "Together these used 17 vCPU-minutes."]}}